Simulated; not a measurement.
{"formula": "Na2Ni(CO3)(PO4)", "space_group": "P1", "property": "orbital make-up of the electronic states", "method": {"name": "r²SCAN+U (U = 2.4 eV on Ni), with Löwdin's projections of the states", "program": "our DFT code", "known_error": "In our tests on eleven compounds of Cr to Ni, VASP's U, which acts on other orbitals than our DFT code's, gave the d states 1 to 9 points more of the valence edge, in one made the lowest empty state another band's, and moved the d states' centre up by up to 0.4 eV and the anion's p down by up to 0.6 in the five where those were compared, while another choice of orbitals often changes a share by 10 to 60% of itself."}, "notes": ["Our DFT code projects the states on free atoms' orbitals, made orthogonal by Löwdin's method, and our own script averages over energy, so counts and shares are approximate.", "A shell's centre is the mean energy of the middle 80% of its filled states, over all its element's atoms, and its marks are the means around their 10% and 90% points. Its count includes its share of the bonds, so a formally empty shell has one too.", "What a shell has below the lowest energy that is counted, as in the 2s bands of N, O and F, is left out, so its count can be short.", "Energies are from the Fermi level, and states are counted down to −12 eV. A shell may have gaps between its marks, so its centre is a mean and needn't be a level. Weight in a distant band can pull a mark far out, and the centre too.", "The U lowers the filled states of the shell that it acts on and raises the empty ones, so these figures depend on its size.", "Densities of states are of both spins, and are converged to about 5%, except beside narrow peaks and in dips. Those at the Fermi level are averaged over about 0.1 eV, so beside a steep edge they take in its tail.", "The rest of the states lies in shells that aren't named, such as most elements' outer s, or in no orbital, as between the atoms. Most metals' empty p shells aren't projected on, so their neighbours' counts and shares take in part of that weight.", "The remaining notes are on the crystal's structure and ground state.", "r²SCAN+U can choose the wrong magnetic order, or give one to a crystal that really has none."], "caution": "The crystal's structure or ground state is in some doubt; see the notes after the results.", "values": {"filled_shells": {"Ni 3d": {"electrons_per_atom": 8.1, "centre_eV": -3.3, "lower_mark_eV": -5.8, "upper_mark_eV": -1.4}, "C 2p": {"electrons_per_atom": 1.4, "centre_eV": -6.51, "lower_mark_eV": -7.1, "upper_mark_eV": -5.0}, "P 3p": {"electrons_per_atom": 1.0, "centre_eV": -5.34, "lower_mark_eV": -6.6, "upper_mark_eV": -2.7}, "O 2p": {"electrons_per_atom": 4.9, "centre_eV": -3.43, "lower_mark_eV": -7.2, "upper_mark_eV": -1.0}}, "states_at_the_fermi_level_per_eV_per_atom": 0.15, "mean_states_per_eV_per_atom_in_ranges_from_the_fermi_level": {"−1.5 to 0 eV": 0.4, "−0.3 to 0 eV": 0.086, "0 to 0.3 eV": 0.1, "0 to 1.5 eV": 0.056}, "shares_at_the_fermi_level_percent": {"O 2p": 75, "Ni 3d": 21, "the rest": 3}, "states_at_the_fermi_level_per_eV_per_atom_of_its_element": {"Ni 3d": 0.38, "C 2p": 0.001, "P 3p": 0.007, "O 2p": 0.19}}, "structure": {"cell": {"a": 5.024, "b": 6.431, "c": 8.85, "alpha": 88.52, "beta": 88.99, "gamma": 89.69}, "sites": [["Na", "1a", 0, 0, 0], ["Na", "1a", 0.0017, 0.4696, 0.993], ["Na", "1a", 0.0312, 0.6977, 0.3422], ["Na", "1a", 0.4852, 0.9746, 0.5122], ["Ni", "1a", 0.024, 0.248, 0.5973], ["Ni", "1a", 0.4681, 0.7395, 0.9045], ["C", "1a", 0.5307, 0.7374, 0.1813], ["C", "1a", 0.9512, 0.2406, 0.33], ["P", "1a", 0.5325, 0.2381, 0.826], ["P", "1a", 0.9484, 0.7437, 0.6771], ["O", "1a", 0.0154, 0.5551, 0.5822], ["O", "1a", 0.0197, 0.93, 0.5704], ["O", "1a", 0.0925, 0.7461, 0.8275], ["O", "1a", 0.1805, 0.2506, 0.3957], ["O", "1a", 0.3064, 0.7315, 0.1085], ["O", "1a", 0.3834, 0.2306, 0.6785], ["O", "1a", 0.4628, 0.4285, 0.9212], ["O", "1a", 0.4696, 0.0482, 0.9315], ["O", "1a", 0.5316, 0.7503, 0.3219], ["O", "1a", 0.6443, 0.7554, 0.7134], ["O", "1a", 0.7417, 0.729, 0.0975], ["O", "1a", 0.7576, 0.2453, 0.4268], ["O", "1a", 0.8393, 0.237, 0.7925], ["O", "1a", 0.9296, 0.2325, 0.1906]], "relaxed_in": "r²SCAN+U (U = 2.4 eV on Ni)", "starting_structure": "a calculated one from the Alexandria database"}, "ground_state": {"method": "r²SCAN+U", "program": "our DFT code", "energy_above_hull_meV_per_atom": 59, "magnetic_order": "ferromagnetic", "kind_of_order_is_decided_in_this_method": false}, "notes_on_the_results": {"notes": ["Within 1.5 eV of the Fermi level the density of states, per eV and atom and averaged over about 0.1 eV, is highest (0.65) at the lower end of that range. Within 1.5 eV of the Fermi level it is lowest (0.000) at the upper end of that range.", "The remaining notes are on the crystal's structure and ground state.", "Another structure of this formula, one from the Materials Project in space group P2_1/m, lies 22 meV per atom below the crystal.", "The magnetic order is undecided, since the lowest states are too close to rank with confidence.", "The electrons with a U may settle in several states, and this is the lowest that a search found in this cell.", "The ground state's Fermi level lies about 0.5 eV below a gap of about 2.3 eV, with 2 holes between them for every 24 atoms.", "The crystal comes out as a metal with its U, which suits insulators: a U favours moments, and an order of charges or orbitals that would open a gap can be missed."]}, "run_times": {"this_property": ["Our DFT code, r²SCAN+U single point with density of states (24 atoms, 168 k-points, 1,040-point k-mesh for the density of states, spin-polarised): 6.5 min on 16 vCPUs (AMD EPYC)."]}}